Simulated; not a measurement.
{"formula": "CdCr2S4", "space_group": "Fd-3m", "property": "the band gap in LAK, TASK, mTASK or HLE17, semilocal stand-ins for a hybrid", "method": {"name": "a meta-GGA made for gaps, starting from the crystal as relaxed in r²SCAN", "program": "VASP 6.6.1", "settings": {"functional": "mTASK"}, "run_in": "mTASK", "in_general": "Each meta-GGA is self-consistent on the ground state's structure and magnetic order, without spin–orbit coupling. In our tests against measured gaps, mean errors for s–p semiconductors and wide-gap insulators were: TASK +0.1 and −0.5 eV, mTASK +0.4 and +0.5, LAK −0.2 and −2.4, HLE17 −0.3 and −1.7, and r²SCAN −0.6 and −2.5. All were low for oxides with empty d shells, and TASK averaged −0.7 in oxides and fluorides. VASP gives the levels, and our own scripts find the band edges. Any check in GPAW calls Libxc through a wrapper of our own for LAK and HLE17, and makes some of its PAW files afresh."}, "structure": {"origin_choice": 2, "cell": {"a": 10.284}, "sites": [["Cd", "8a", 0.125, 0.125, 0.125], ["Cr", "16d", 0.5, 0.5, 0.5], ["S", "32e", 0.2652, 0.2652, 0.2652]], "relaxed_in": "r²SCAN", "starting_structure": "a measured one from the Crystallography Open Database"}, "values": {"band_gap_in_mTASK_in_eV": 1.51, "excess_of_the_least_direct_gap_over_the_band_gap_in_mTASK_in_eV": 0.23}, "notes_on_the_results": {"notes": ["Band gap in mTASK, by VASP, on the structure and in the magnetic order that r²SCAN gave: 1.51 eV, indirect, from Γ to a point near k = (0.89, 0, 0). Both edges belong to the majority spin. The least direct gap within one spin is 1.74 eV, at a point near k = (0.78, 0, 0). Here k is in the reciprocal axes of the conventional cell.", "Band gap in r²SCAN itself, by our DFT code in the ground state: 1.31 eV, from the top of the valence bands at a point near k = (0.33, 0.33, 0) in the majority spin to the bottom of the conduction bands at Γ in the other.", "Moments within atomic spheres in mTASK: Cr 3.06 μB (r²SCAN has 2.81), S 0.20 μB (r²SCAN has 0.07)."]}, "run_times": {"this_calculation": ["VASP, mTASK ground state and band-edge search, including its r²SCAN start (14 atoms, 4×4×4 k-mesh, spin-polarised): 17 min on 16 vCPUs (AMD EPYC)."]}}